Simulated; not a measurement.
{"formula": "MnS2", "space_group": "Pa-3", "property": "relaxed structure and ground state", "method": {"name": "revPBE", "program": "dft", "in_general": "The crystal is relaxed with density functional theory in a plane-wave PAW code, using revPBE, a GGA functional, with spin. DFT starts from a learned potential's guess (PET-MAD or PET-OMat) where that lies near the starting structure, and from the starting structure too where the guess goes far. A few collinear magnetic orders are tried wherever a moment survives, and the relaxation keeps the starting symmetry unless such an order lowers it. All this is at 0 K, for perfectly ordered crystals, without zero-point energy, spin–orbit coupling, a Hubbard U or long-range dispersion forces."}, "values": {"volume_Å3_per_atom": 18.79, "density_g_per_cm3": 3.51, "formation_energy_eV_per_atom": -0.323, "band_gap_eV": 0.53, "least_direct_gap_eV": 0.72, "magnetic_order": "antiferromagnetic", "net_spin_moment_μB_per_formula_unit": 0.0, "largest_atomic_spin_moment_μB": 4.1}, "structure": {"cell": {"a": 6.087}, "sites": [["Mn", "4a", 0, 0, 0], ["S", "8c", 0.3998, 0.3998, 0.3998]], "relaxed_in": "revPBE", "starting_structure": "a measured one from the Crystallography Open Database", "before_relaxation": {"space_group": "Pa-3", "cell": {"a": 6.097}, "sites": [["Mn", "4a", 0, 0, 0], ["S", "8c", 0.4012, 0.4012, 0.4012]]}}, "measured": ["The calculation began from the structure of COD 9008044 (Zeitschrift fur Kristallographie 89 182 1934)."], "notes_on_the_results": {"notes": ["Relaxed MnS₂: space group Pa-3, 12 atoms in the primitive cell, 18.79 Å³ per atom, 3.51 g/cm³", "Neighbours: Mn has 6 S at 2.58 Å [MnS₆ octahedron, angles 87 to 93°]. S has 1 S at 2.11 Å and 3 Mn at 2.58 Å.", "Formation energy: −0.323 eV per atom, from α-Mn (space group I-43m, taken as ferrimagnetic, unlike the real metal) and orthorhombic S₈ (space group Fddd).", "Magnetism: antiferromagnetic, with no net moment. Spins are opposed in 2/3 of the Mn–Mn pairs at 4.30 Å and in 1/3 at 6.09 Å. The moments within atomic spheres, whose radii are about 0.4 of each atom's shortest bond and so grow with it, are Mn ±4.10 μB.", "This is the lowest state found from seven collinear starts. On the structure relaxed from parallel spins, rougher runs with fewer k-points give the states these energies in meV per Mn, by the share of Mn–Mn pairs that are opposed: this order (2/3 at 4.37 Å and 1/3 at 6.18 Å), −146; 2/3 at 4.37 Å and none at 6.18 Å, −139; half at 4.37 Å and all at 6.18 Å, −127; half at 4.37 Å and 2/3 at 6.18 Å, −123; parallel, 0. With each relaxed and with the full k-points, this state lies 166 meV per Mn below parallel spins. The list leaves out further states, from −104 up. In the list, the state at 0 is a metal.", "This order shifts atoms by up to 0.03 Å, which is averaged out in the structure above. Before that averaging, Mn has 6 S at 2.55 to 2.62 Å.", "Band gap (revPBE): 0.53 eV, indirect. The least direct gap is 0.72 eV. That is in the zone of the magnetic cell, which is twice as large as the crystal's primitive cell and folds its bands."]}, "run_times": {"this_calculation": ["The learned potential PET-OMat, first guess at the structure, which DFT may not use (12 atoms): 10 s on 4 vCPUs (Intel Xeon).", "revPBE single point, 9 runs (spin-polarised): from 6 s (12 atoms, 54 k-points) to 59 s (24 atoms, 64 k-points, light settings) on 4 vCPUs, summing to 4.9 min.", "revPBE single point, 4 runs (spin-polarised): from 7 s (24 atoms, 4×4×4 k-mesh, light settings) to 32 s (24 atoms, 128 k-points) on 16 vCPUs, summing to 69 s.", "revPBE relaxation, 3 runs (spin-polarised): from 26 s (12 atoms, 5×5×5 k-mesh, 6 steps) to 43 s (24 atoms, 48 k-points, 6 steps) on 16 vCPUs (AMD EPYC), summing to 1.7 min.", "revPBE single point with band energies, 3 runs (24 atoms, 128 k-points, spin-polarised): from 26 s (bands at 22 k-points) to 80 s (bands at 84 k-points) on 16 vCPUs (AMD EPYC), summing to 2.6 min.", "Together these used 1.8 vCPU-hours."]}}